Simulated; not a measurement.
{"formula": "CaCuSn2", "space_group": "Immm", "property": "relaxed structure and formation energy", "method": {"name": "r²SCAN", "program": "dft", "known_error": "On alloys and other crystals with few anions or none in our tests, it missed measured formation enthalpies by 0.05 eV per atom and volumes by 1.5% on average. Its competing phases and elements may have used any of our builds. Put on one zero, their energies agreed within 0.13 meV per atom in nine of ten, but about one magnetic run in fifty ended in another state."}, "notes": ["A learned potential took the relaxation's first steps, and DFT finished it. No distortion of lower symmetry was looked for, except any that an order of spins or orbitals brings, so the crystal may be unstable against one.", "The values with spin–orbit coupling rest on a further run, with no atom moved. All the others leave it out.", "The hull is built from a list of measured and predicted phases of these elements, in the same method. Most of those were relaxed by a learned potential and then loosely by DFT, which in a few left the potential's cell as it was.", "In our tests the cohesive energies of 22 transition metals missed by 0.4 eV per atom on average, and a compound carries its elements' errors in proportion.", "The states at the Fermi level are averaged over about 0.1 eV.", "A label such as Ca1 counts that element's sites, in the structure's order.", "The formation energy is relative to fcc Ca, fcc Cu and grey Sn.", "r²SCAN puts grey tin, the reference for Sn, about 0.1 eV per atom too far below white tin, the metal (against the real difference in Mehl et al., arXiv:2010.07168). So a metal's formation energy can be about 0.1 eV too high for each Sn atom, as our fit to measured intermetallics also finds, with a wide scatter. That changes its energy above the hull only where elemental Sn is a competing phase."], "structure": {"cell": {"a": 4.519, "b": 9.324, "c": 17.935}, "sites": [["Ca", "4g", 0, 0.2337, 0], ["Ca", "4i", 0, 0, 0.1998], ["Cu", "8l", 0, 0.2568, 0.3554], ["Sn", "4i", 0, 0, 0.4179], ["Sn", "4j", 0.5, 0, 0.0771], ["Sn", "8l", 0, 0.3401, 0.1956]], "relaxed_in": "r²SCAN", "before_relaxation": {"source": "a calculated one from the Alexandria database", "space_group": "Immm", "cell": {"a": 4.588, "b": 9.464, "c": 17.899}, "sites": [["Ca", "4g", 0, 0.2318, 0], ["Ca", "4i", 0, 0, 0.2014], ["Cu", "8l", 0, 0.2581, 0.355], ["Sn", "4i", 0, 0, 0.417], ["Sn", "4j", 0.5, 0, 0.0778], ["Sn", "8l", 0, 0.3398, 0.1948]]}}, "values": {"formation_energy_eV_per_atom": -0.379, "energy_above_hull_meV_per_atom": 38, "cohesive_energy_eV_per_atom": 3.5, "band_gap_eV": 0.0, "states_at_fermi_level_per_eV_per_atom": 0.29, "unenhanced_sommerfeld_coefficient_mJ_per_K2_per_mol_of_atoms": 0.67, "density_g_per_cm3": 5.99, "volume_Å3_per_atom": 23.62, "magnetic_order": "none", "formation_energy_with_spin_orbit_eV_per_atom": -0.378, "band_gap_with_spin_orbit_eV": 0.0, "states_at_fermi_level_with_spin_orbit_per_eV_per_atom": 0.29, "dimensions_of_bonding": 3, "is_polar": false, "nearest_neighbours_Å": {"Cu–Sn": 2.57, "Ca–Sn": 3.15}, "neighbours": {"Ca1": "10 Sn (4 at 3.43, 2 at 3.65 and 4 at 3.67 Å) and 4 Cu at 3.44 Å", "Ca2": "8 Sn (2 at 3.15, 2 at 3.17 and 4 at 3.29 Å) and 4 Cu at 3.35 Å [1 more Sn at 3.91 Å]", "Cu": "5 Sn (4 at 2.57 to 2.64 and 1 at 2.97 Å) and 4 Ca (2 at 3.35 and 2 at 3.44 Å)", "Sn1": "2 Cu at 2.64 Å (130° apart), 5 Sn (1 at 2.94 and 4 at 3.39 Å) and 4 Ca at 3.67 Å [1 more Ca at 3.91 Å]", "Sn2": "2 Cu at 2.57 Å, 1 Sn at 2.77 Å and 6 Ca (2 at 3.15 and 4 at 3.43 Å)", "Sn3": "3 Cu (2 at 2.60 and 1 at 2.97 Å, the nearest two 121° apart), 5 Sn (1 at 2.98, 2 at 3.39 and 2 at 3.43 Å) and 4 Ca (1 at 3.17, 2 at 3.29 and 1 at 3.65 Å)"}, "lowest_mixture_of_other_formulas": [{"formula": "CaCu2Sn2", "space_group": "C2/m", "share_of_atoms": 0.625, "formation_energy_eV_per_atom": -0.338, "structure_is_from": "the Materials Project"}, {"formula": "CaSn2", "space_group": "R-3m", "share_of_atoms": 0.375, "formation_energy_eV_per_atom": -0.548, "structure_is_by_analogy": true}], "energy_above_that_mixture_meV_per_atom": 38}, "notes_on_the_results": {"notes": ["Another structure of this formula, one built by analogy with a form of SrCuSn₂, in space group Cmcm, lies 19 meV per atom below the crystal. That structure has a formation energy of −0.398 eV per atom and 24.0 Å³ per atom, and is listed with 8 atoms in its primitive cell. On its own mesh of k-points, that structure's gap is zero in r²SCAN.", "No moments survive from a start with parallel spins.", "Its electrons could fill whole bands, but these overlap the next by at least 1.51 eV."]}, "run_times": {"relaxation_and_ground_state": ["The learned potential PET-MAD, first guess at the structure, which DFT may not use (16 atoms): 10 s on 4 vCPUs (AMD EPYC).", "r²SCAN single point, 2 runs (16 atoms): 18 s (80 k-points, light settings) and 23 s (24 k-points, spin-polarised) on 4 vCPUs (Intel Xeon).", "r²SCAN single point, 2 runs (16 atoms): 8 s (288 k-points) and 11 s (80 k-points, spin-polarised, light settings) on 16 vCPUs.", "r²SCAN relaxation (16 atoms, 120 k-points, 5 steps): 24 s on 16 vCPUs (Intel Xeon).", "r²SCAN single point with band energies (16 atoms, 135 k-points, bands at 136 k-points): 16 s on 16 vCPUs (AMD EPYC).", "r²SCAN single point with density of states (16 atoms, 80 k-points, 640-point k-mesh for the density of states): 26 s on 16 vCPUs (Intel Xeon).", "r²SCAN+SOC single point with density of states (16 atoms, 80 k-points, 640-point k-mesh for the density of states): 2.2 min on 16 vCPUs (Intel Xeon).", "Together these used 61 vCPU-minutes."]}}